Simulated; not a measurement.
{"formula": "YSi", "space_group": "Cmcm", "property": "relaxed structure and ground state", "method": {"name": "RPBE", "program": "dft", "in_general": "The crystal is relaxed with density functional theory in a plane-wave PAW code, using RPBE, a GGA functional, with spin. DFT starts from a learned potential's guess (PET-MAD or PET-OMat) where that lies near the starting structure, and from the starting structure too where the guess goes far. A few collinear magnetic orders are tried wherever a moment survives, and the relaxation keeps the starting symmetry unless such an order lowers it. All this is at 0 K, for perfectly ordered crystals, without zero-point energy, spin–orbit coupling, a Hubbard U or long-range dispersion forces."}, "values": {"volume_Å3_per_atom": 22.17, "density_g_per_cm3": 4.38, "formation_energy_eV_per_atom": -0.83, "band_gap_eV": 0.0, "magnetic_order": "none"}, "structure": {"cell": {"a": 4.311, "b": 10.638, "c": 3.867}, "sites": [["Y", "4c", 0, 0.1403, 0.25], ["Si", "4c", 0, 0.424, 0.25]], "relaxed_in": "RPBE", "starting_structure": "a calculated one from the Materials Project", "before_relaxation": {"space_group": "Cmcm", "cell": {"a": 4.287, "b": 10.568, "c": 3.834}, "sites": [["Y", "4c", 0, 0.1406, 0.25], ["Si", "4c", 0, 0.4245, 0.25]]}}, "notes_on_the_results": {"notes": ["Relaxed YSi: space group Cmcm, 4 atoms in the primitive cell, 22.17 Å³ per atom, 4.38 g/cm³", "Neighbours: Y has 7 Si (4 at 2.98, 1 at 3.02 and 2 at 3.15 Å) and 6 Y (2 at 3.56 and 4 at 3.72 Å). Si has 2 Si at 2.52 Å (100° apart) and 7 Y (4 at 2.98, 1 at 3.02 and 2 at 3.15 Å).", "Formation energy: −0.830 eV per atom, from hcp Y (space group P6_3/mmc) and Si (space group Fd-3m).", "Magnetism: no moments. No lower state came from starting with parallel or opposed spins.", "Band gap (RPBE): none, so it is a metal. The density of states at the Fermi level, averaged over about 0.1 eV, is 0.53 per eV per atom."]}, "run_times": {"this_calculation": ["RPBE single point, 11 runs: from 3 s (4 atoms, 120 k-points, spin-polarised) to 7 s (8 atoms, 256 k-points, spin-polarised, light settings) on 4 vCPUs, summing to 46 s.", "RPBE single point (8 atoms, 192 k-points, spin-polarised, light settings): 8 s on 16 vCPUs (Intel Xeon).", "RPBE relaxation (4 atoms, 448 k-points, 5 steps): 6 s on 4 vCPUs (AMD EPYC).", "RPBE relaxation (4 atoms, 2,304 k-points, 5 steps): 12 s on 16 vCPUs (Intel Xeon).", "RPBE single point with band energies (4 atoms, 480 k-points, bands at 401 k-points): 6 s on 4 vCPUs (AMD EPYC).", "Together these used 9.2 vCPU-minutes."]}}